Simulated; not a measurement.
{"formula": "La2PdN2", "space_group": "I4/mmm", "property": "band gap under pressure", "method": {"name": "r²SCAN, from cells of slightly less and more volume with the shape and atoms relaxed, at 0 K", "program": "dft", "known_error": "In our tests of r²SCAN on nine mostly stiff crystals without moments, the gap's dE/d ln V was on average 1.0 eV from the measured one and its dE/dP 7 meV per GPa, though a soft crystal's error per GPa can be many times that."}, "caution": "The crystal's structure or ground state is in some doubt; see the notes after the results.", "values": {"gap_slope_with_pressure_meV_per_GPa": 8.8, "gap_slope_with_log_volume_eV": -1.02, "least_direct_gap_slope_with_log_volume_eV": -1.02, "hydrostatic_bulk_modulus_GPa": 116}, "structure": {"cell": {"a": 3.729, "c": 12.872}, "sites": [["La", "4e", 0, 0, 0.3495], ["Pd", "2a", 0, 0, 0], ["N", "4e", 0, 0, 0.1652]], "relaxed_in": "r²SCAN", "starting_structure": "a calculated one from the Alexandria database"}, "ground_state": {"method": "r²SCAN", "program": "dft", "energy_above_hull_meV_per_atom": 0, "band_gap_eV": 0.36, "magnetic_order": "none"}, "notes_on_the_results": {"notes": ["With 1% less and more volume (steps of 0.01 in ln V), and the shape and atoms relaxed, the pressure changes by +1.18 and −1.13 GPa, which is a bulk modulus of 116 GPa. Each 1% of volume changes a by 0.36% and c by 0.28%.", "The r²SCAN gap changes by +12 meV when squeezed and by −9 meV when stretched, so dE/d ln V is −1.02 eV and dE/dP is 8.8 meV per GPa.", "The gap stays direct, so the least direct gap has nearly the same slope.", "The remaining notes are on the crystal's structure and ground state.", "In r²SCAN, a gap as narrow as this crystal's is often half the real one, or less."]}, "run_times": {"this_property": ["r²SCAN relaxation in a fixed cell, 5 runs (5 atoms, 400 k-points): from 14 s (1 step) to 20 s (4 steps) on 4 vCPUs (Intel Xeon), summing to 89 s.", "r²SCAN single point with band energies, 3 runs (5 atoms, 243 k-points, bands at 49 k-points): 10 to 12 s each on 4 vCPUs (Intel Xeon), summing to 32 s.", "Together these used 8.1 vCPU-minutes."]}}